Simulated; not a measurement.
{"formula": "KCa4(BO3)3", "space_group": "Ama2", "property": "relaxed structure and formation energy", "method": {"name": "r²SCAN", "program": "dft", "known_error": "On oxides and halides in our tests, it missed measured formation enthalpies by 0.07 eV per atom and volumes by 1% on average. Its competing phases and elements may have used any of our builds. Put on one zero, their energies agreed within 0.13 meV per atom in nine of ten, but about one magnetic run in fifty ended in another state."}, "notes": ["A learned potential took the relaxation's first steps, and DFT finished it. No distortion of lower symmetry was looked for, except any that an order of spins or orbitals brings, so the crystal may be unstable against one.", "The hull is built from a list of measured and predicted phases of these elements, in the same method. Most of those were relaxed by a learned potential and then loosely by DFT, which in a few left the potential's cell as it was.", "A label such as Ca1 counts that element's sites, in the structure's order.", "The formation energy is relative to bcc K, fcc Ca, α-rhombohedral B and O₂ molecules.", "Our list of phases has no other structure of this formula, so none was compared.", "The gap in r²SCAN is typically 20 to 30% too narrow, by our tests."], "values": {"formation_energy_eV_per_atom": -3.029, "energy_above_hull_meV_per_atom": 0, "cohesive_energy_eV_per_atom": 6.17, "band_gap_eV": 5.42, "gap_is_direct": false, "least_direct_gap_eV": 5.45, "density_g_per_cm3": 3.15, "volume_Å3_per_atom": 11.65, "magnetic_order": "none", "dimensions_of_bonding": 3, "is_polar": true, "nearest_neighbours_Å": {"B–O": 1.36, "Ca–O": 2.36, "K–O": 2.73}, "neighbours": {"K": "10 O at 2.73 to 3.24 Å [2 more O at 3.45 Å]", "Ca1": "9 O at 2.36 to 2.79 Å", "Ca2 and Ca3": "8 O at 2.36 to 2.53 Å", "B1, B2 and B3": "3 O at 1.36 to 1.40 Å", "O1": "1 B at 1.37 Å, 3 Ca (1 at 2.36 and 2 at 2.47 Å) and 2 K at 2.89 Å", "O2": "1 B at 1.36 Å, 3 Ca (1 at 2.38 and 2 at 2.79 Å) and 1 K at 2.75 Å", "O3": "1 B at 1.37 Å, 3 Ca (1 at 2.42 and 2 at 2.46 Å) and 1 K at 2.73 Å", "O4 and O6": "1 B at 1.38 to 1.39 Å, 4 Ca at 2.36 to 2.65 Å and 1 K at 2.91 to 3.24 Å", "O5": "1 B at 1.40 Å, 4 Ca at 2.41 to 2.53 Å and 1 K at 2.82 Å"}, "shortest_distances_of_other_pairs_Å": {"Ca–B": 2.75, "K–B": 2.89, "K–Ca": 3.17, "Ca–Ca": 3.4}, "lowest_mixture_of_other_formulas": [{"formula": "Ca3(BO3)2", "space_group": "R-3c", "share_of_atoms": 0.647, "formation_energy_eV_per_atom": -3.146, "structure_is_from": "the Materials Project"}, {"formula": "KCaBO3", "space_group": "P6_3/mmc", "share_of_atoms": 0.353, "formation_energy_eV_per_atom": -2.77, "structure_is_from": "Alexandria"}], "energy_above_that_mixture_meV_per_atom": -16}, "measured": ["Measured at an unlisted temperature: a = 10.621 Å, b = 11.489 Å and c = 6.534 Å (Ren et al., New Journal of Chemistry, 2019; COD 7058371). The relaxed volume is 0.7% smaller. In the measured cell, the relaxed fractional coordinates put every atom within 0.09 Å of its measured place.", "Measured: volume 11.73 Å³/atom (296 K, diffraction).", "Measured: volume 11.74 Å³/atom (295 K, diffraction)."], "structure": {"cell": {"a": 10.602, "b": 11.477, "c": 6.508}, "sites": [["K", "4b", 0.25, 0.0812, 0.0005], ["Ca", "4a", 0, 0, 0.469], ["Ca", "4b", 0.25, 0.3468, 0.2413], ["Ca", "8c", 0.0288, 0.2866, 0.6102], ["B", "4a", 0, 0, 0.8963], ["B", "4b", 0.25, 0.1211, 0.4438], ["B", "4b", 0.25, 0.3267, 0.8184], ["O", "4a", 0, 0, 0.1063], ["O", "4b", 0.25, 0.0342, 0.586], ["O", "4b", 0.25, 0.3523, 0.6134], ["O", "8c", 0.0264, 0.3983, 0.2909], ["O", "8c", 0.1376, 0.1657, 0.3636], ["O", "8c", 0.1379, 0.3087, 0.924]], "relaxed_in": "r²SCAN", "before_relaxation": {"source": "a measured one from the Crystallography Open Database", "space_group": "Ama2", "cell": {"a": 10.621, "b": 11.489, "c": 6.534}, "sites": [["K", "4b", 0.25, 0.0816, 0], ["Ca", "4a", 0, 0, 0.4671], ["Ca", "4b", 0.25, 0.347, 0.2419], ["Ca", "8c", 0.0275, 0.2864, 0.61], ["B", "4a", 0, 0, 0.8977], ["B", "4b", 0.25, 0.1196, 0.4447], ["B", "4b", 0.25, 0.3197, 0.8147], ["O", "4a", 0, 0, 0.1087], ["O", "4b", 0.25, 0.036, 0.5807], ["O", "4b", 0.25, 0.3537, 0.6122], ["O", "8c", 0.0271, 0.398, 0.2919], ["O", "8c", 0.1373, 0.1643, 0.3631], ["O", "8c", 0.1379, 0.3082, 0.9241]]}}, "notes_on_the_results": {"notes": ["Through its 9 O, Ca1 shares faces with 6 Ca, edges with 3 B, and corners with 6 Ca and 3 B. Through their 8 O, Ca2 and Ca3 each share faces with 6 Ca, edges with 2 B, and corners with 4 Ca and 4 B. Through its 3 O, each B shares edges with 3 Ca, and corners with 5 Ca. That count leaves out K.", "The relaxed crystal is itself among the listed phases, one from the Materials Project, and the Materials Project or the COD lists a sample in its space group.", "No moments survive from a start with parallel spins.", "The band gap is indirect, from the zone-boundary point k = (0, 1, 0) to Γ. The least direct gap lies at Γ. Here k is in the reciprocal axes of the conventional cell."]}, "run_times": {"relaxation_and_ground_state": ["The learned potential PET-MAD, first guess at the structure, which DFT may not use (34 atoms): 24 s on 4 vCPUs (Intel Xeon).", "r²SCAN single point (34 atoms, 24 k-points, spin-polarised): 41 s on 4 vCPUs (AMD EPYC).", "r²SCAN single point (34 atoms, 108 k-points): 21 s on 16 vCPUs (AMD EPYC).", "r²SCAN relaxation (34 atoms, 24 k-points, 5 steps): 21 s on 16 vCPUs (AMD EPYC).", "r²SCAN single point with band energies (34 atoms, 24 k-points, bands at 35 k-points): 25 s on 16 vCPUs (AMD EPYC).", "r²SCAN single point with band energies (34 atoms, 24 k-points, bands at 8 k-points): 29 s on 4 vCPUs (AMD EPYC).", "Together these used 24 vCPU-minutes."]}}